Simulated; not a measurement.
{"formula": "Zr2N2S", "space_group": "P-3m1", "property": "electronic permittivity and Born charges", "method": {"name": "HSE06 perturbation theory, with the ions held, on the structure from r²SCAN", "program": "dft", "known_error": "In our tests of HSE06 on 19 crystals without moments, the electronic permittivity was typically 2% from the measured one, and at worst 35% too low."}, "notes": ["The indices and the reflectance, at normal incidence, hold well below the gap and above the vibrations, and the polarisability is by Clausius and Mossotti's relation. A single permittivity is a mean over directions, and the single index and the reflectance follow from the mean electronic permittivity. The principal indices are listed lowest first, and the birefringence is their spread.", "Tensors have x along a and y in the plane of a and b, and a Born tensor is that of the atom at its site's listed position, with a row for each direction of the field.", "The structure's stability wasn't tested in HSE06.", "The remaining notes are on the crystal's structure and ground state.", "A real form can lie above another if it is made at high pressure or temperature. DFT can also misrank two forms, as r²SCAN puts rutile above anatase, and hcp Co above bcc."], "caution": "Some of these results are doubtful; see the notes after them.", "structure": {"cell": {"a": 3.618, "c": 6.439}, "sites": [["Zr", "2d", "1/3", "2/3", 0.296], ["N", "2d", "1/3", "2/3", 0.6342], ["S", "1a", 0, 0, 0]], "relaxed_in": "r²SCAN", "starting_structure": "a measured one from the Crystallography Open Database"}, "values": {"electronic_permittivity": 7.96, "refractive_index": 2.82, "principal_refractive_indices": [2.812, 2.827, 2.827], "birefringence": 0.015, "reflectance_below_the_gap": 0.227, "electronic_polarisability_Å3_per_formula_unit": 12.2, "electronic_permittivity_tensor": [[7.99, 0, 0], [0, 7.99, 0], [0, 0, 7.91]], "born_charges_e": [{"site": "Zr", "mean": 5.11, "tensor": [[5.24, 0, 0], [0, 5.24, 0], [0, 0, 4.86]]}, {"site": "N", "mean": -3.75, "tensor": [[-4.03, 0, 0], [0, -4.03, 0], [0, 0, -3.2]]}, {"site": "S", "mean": -2.71, "tensor": [[-2.41, 0, 0], [0, -2.41, 0], [0, 0, -3.32]]}]}, "ground_state": {"method": "r²SCAN", "program": "dft", "energy_above_hull_meV_per_atom": 11, "magnetic_order": "none"}, "notes_on_the_results": {"notes": ["Where the gap without exact exchange is narrow or closed, as it is here, HSE06's electronic permittivity can be far off.", "The remaining notes are on the crystal's structure and ground state.", "The crystal lies 11 meV per atom above another structure of this formula, a measured one (COD 4124514) in space group P6_3/mmc.", "At its size, the gap in r²SCAN is typically 20 to 40% too narrow, by our tests, and can be under half the real one."]}, "run_times": {"this_property": ["HSE06 single point (5 atoms, 75 k-points): 5 s on 16 vCPUs (AMD EPYC).", "HSE06 DFPT permittivity and Born charges with their ground state (5 atoms, 75 k-points, further k-points of its own for the field's response): 20 s on 16 vCPUs (AMD EPYC).", "Together these used 6.7 vCPU-minutes."]}}